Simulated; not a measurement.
{"formula": "NbCoAuZn", "space_group": "P4mm", "property": "Mössbauer parameters", "of": {"nucleus": "197Au"}, "method": {"name": "r²SCAN", "program": "dft", "known_error": "Those of linear gold(I) were 11 to 38% too small, and those of square-planar gold(III) up to 1.9 mm/s off, most of all where the measured one is near zero. These runs use the DFT code's usual PAW data, as the ground state did."}, "notes": ["The hyperfine field rests on the calculated magnetic order, leaves out its orbital and dipolar parts, which can be as large, and isn't given as a value. It has hardly been tested at this nucleus, and may be several times off.", "Spin–orbit coupling is left out, which can move the gradients at and beside Au. In our tests it moved some heavy elements' by next to nothing, and Bi's in Bi₂Se₃ by over half.", "The gradients are those of the magnetic state, whose order, uneven filling of the orbitals or slight distortion can give a site a gradient or an asymmetry that the structure's symmetry forbids.", "The line was fitted to shifts from −1.47 to +2.45 mm/s, so one outside that range may be further off.", "The remaining notes are on the crystal's structure and ground state.", "r²SCAN puts the magnetic metals Cr, Fe and Co too low in energy beside many of their compounds, so one that has been made can seem unstable, most of all where that element is among its competing phases.", "r²SCAN can give a metal moments that are too large, or that the real one lacks, and can choose the wrong order."], "values": {"sites": {"Au": {"isomer_shift_mm_per_s": null, "quadrupole_splitting_mm_per_s": -1.2, "Vzz_1e21_V_per_m2": -11.3, "asymmetry": 0, "Vzz_axis": "along c", "contact_hyperfine_field_T": null}}}, "structure": {"cell": {"a": 2.886, "c": 7.124}, "sites": [["Nb", "1a", 0, 0, 0], ["Co", "1b", 0.5, 0.5, 0.2345], ["Au", "1b", 0.5, 0.5, 0.6984], ["Zn", "1a", 0, 0, 0.4369]], "relaxed_in": "r²SCAN", "starting_structure": "a calculated one from the Alexandria database"}, "ground_state": {"method": "r²SCAN", "program": "dft", "energy_above_hull_meV_per_atom": 38, "magnetic_order": "antiferromagnetic"}, "notes_on_the_results": {"notes": ["The parameters are for atoms at rest. Velocities are for the γ ray of 77.3 keV. The splitting has the sign of eQVzz, for the ground level's tabulated quadrupole moment Q of +547 mb (Stone, IAEA, INDC(NDS)-0833, 2021).", "At Au the isomer shift comes out as +2.79 mm/s.", "At Au the calculation gives a contact hyperfine field of size 2.4 T.", "By Löwdin's projections in the DFT code, Au's d orbitals hold 9.67 electrons, and dxy + dx²−y² − (dxz + dyz)/2 − dz² is +0.02, with z along the axis of Vzz. These counts move charge from anions to cations, so they compare only between sites with like neighbours, and to about 0.03 electron. A positive imbalance makes Vzz more positive, but uneven p orbitals, which aren't counted, often outweigh it.", "The isomer shift is against a source in Pt, from the density at the nucleus by a straight line that is fitted to the measured shifts of 12 sites. It misses those by nearly a fifth of their range, so the shift isn't given as a value."]}, "run_times": {"this_property": ["r²SCAN single point with electric field gradients (8 atoms, 3,200 k-points, spin-polarised): 2.8 min on 16 vCPUs (Intel Xeon).", "r²SCAN single point with electric field gradients on a coarser k-mesh as a check (8 atoms, 1,728 k-points, spin-polarised): 6.2 min on 4 vCPUs (Intel Xeon).", "r²SCAN single point (8 atoms, 2,048 k-points, spin-polarised): 43 s on 16 vCPUs (AMD EPYC).", "Together these used 81 vCPU-minutes."]}}